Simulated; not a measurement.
{"formula": "Ga2SiSe", "space_group": "I-42d", "property": "point defect", "of": {"defect": "Sn on Ga's site"}, "method": {"name": "HSE06 supercell at one k-point, with the atoms held where r²SCAN left them after a search in PBEsol, and corrected for its size", "program": "VASP 6.6.1, with our DFT code for the band gap and the permittivities, and pydefect 0.10.1 for the correction"}, "notes": ["Charges from +1 to −1 were calculated, in a supercell of 48 atoms whose images lie 10.7 Å apart. There, at one mean-value k-point, away from Γ, VASP relaxed twelve defect structures with PBEsol, and then, with r²SCAN, the best at each charge that the defect held. A relaxation stops, often at its first step in the second functional, once it is predicted to gain under 4 meV more in the first or 8 meV in the second, and that gain is counted. One that runs out of steps may have up to 50 meV left. The size correction (after Kumagai and Oba) uses a static permittivity of 14.1 to 14.6 by axis.", "Only the nearest neighbours are listed, so longer bonds may be left out.", "The remaining notes are on the crystal's structure and ground state.", "The gap in r²SCAN is typically 20 to 30% too narrow, by our tests."], "caution": "Some of these results are doubtful; see the notes after them.", "values": {"host_band_gap_eV": 1.75, "stable_charges": null, "transition_levels": [{"charges": "+1/0", "above_valence_band_eV": null, "below_conduction_band_eV": null}, {"charges": "0/-1", "above_valence_band_eV": null, "below_conduction_band_eV": null}]}, "structure": {"cell": {"a": 5.679, "c": 11.481}, "sites": [["Ga", "8d", 0.2233, 0.25, 0.125], ["Si", "4a", 0, 0, 0], ["Se", "4b", 0, 0, 0.5]], "relaxed_in": "r²SCAN", "starting_structure": "a calculated one from the Alexandria database"}, "ground_state": {"method": "r²SCAN", "program": "our DFT code", "energy_above_hull_meV_per_atom": 37, "magnetic_order": "none"}, "notes_on_the_results": {"notes": ["VASP then ran HSE06 on four of the defect's structures and on the perfect cell, with the atoms held. Those are the states that were stable in r²SCAN or might become so, and the hybrid hasn't tested any other charge. The valence-band top is the perfect cell's highest level, moved by r²SCAN's step from its k-point to the true top, and the gap of 1.8 eV is HSE06's by our DFT code.", "As the Fermi level rises through the gap, the defect's charge seems to go from +1 to 0, then −1. (+1/0) isn't settled: at a charge of 0, the study in r²SCAN, with self-interaction taken out, traps its electron, and the hybrid binds it less than that study does, and by under 0.6 eV if at all, on a structure from that study. Whatever that state's energy, the charges +1 and −1 cross 1.55 eV above the valence-band top and 0.21 eV below the conduction-band bottom, so the donor level is at least that deep. (0/−1) isn't settled: at a charge of 0, the study in r²SCAN, with self-interaction taken out, traps its electron, and the hybrid binds it less than that study does, and by under 0.6 eV if at all, on a structure from that study. The charge of −1 may not be stable at all, since the state at a charge of 0 may lie lower.", "Counting from the valence-band top, the study from r²SCAN's energies, in the same gap, has (+1/0) at 1.40 eV; (0/−1) at 1.50 eV.", "At a charge of +1, it has 2 Si at 2.54 Å and 2 Se at 2.67 Å, where Ga had 2 Si at 2.38 Å and 2 Se at 2.56 Å. At a charge of −1, it has 2 Si at 2.65 Å and 2 Se at 2.76 to 3.00 Å, where Ga had 2 Si at 2.38 Å and 2 Se at 2.56 Å, and lies 0.6 Å off the site, and one Se atom has moved 0.9 Å away from the defect's site.", "These further numbers aren't settled. A state at a charge of 0 isn't counted, since a carrier is bound less than in r²SCAN with its self-interaction taken out. If it is counted, then by HSE06's own states, at +1, 0 and −1, (+1/0) lies 0.21 eV below the conduction-band bottom, and (0/−1) lies 0.21 eV below the conduction-band bottom."], "on_the_method": {"known_error": "Twenty donors' levels were 0.13 eV from measured ones on average, but the eight deeper than 0.1 eV were 0.3 off and the worst 1.2."}}, "run_times": {"this_property": ["Our DFT code, r²SCAN single point (8 atoms, 75 k-points): 6 s on 4 vCPUs (AMD EPYC).", "Our DFT code, HSE06 single point with band energies (8 atoms, 75 k-points, bands at 2 k-points): 37 s on 16 vCPUs (AMD EPYC).", "Our DFT code, r²SCAN single point with band energies (8 atoms, 5×5×5 k-mesh, bands at 4 k-points): 9 s on 4 vCPUs (AMD EPYC).", "Our DFT code, r²SCAN DFPT Γ-point phonons, permittivity and Born charges with their ground state (8 atoms, 147 k-points, further k-points of its own for the field's response): 42 s on 16 vCPUs (AMD EPYC).", "pydefect, finite-size charge corrections, 19 runs: 1 to 4 s each on 4 vCPUs (AMD EPYC), summing to 46 s.", "Its runs, timed or not, include those on the perfect crystal, and the semilocal search for the defect's structures."]}}